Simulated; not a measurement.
{"formula": "Y4Cu3Au", "space_group": "Pmm2", "property": "optical response and colour of a metal", "method": {"name": "r²SCAN", "program": "dft", "known_error": "In our tests on 21 metals, its reflectance near 633 nm missed the measured one by 4 percentage points in the median, but by 19 to 28 in copper, TiN and AuAl₂, and in an earlier test by 38 in VN."}, "notes": ["The spectrum is that of independent particles, without local fields or spin–orbit coupling. The free electrons' damping isn't calculated, but taken as 0.1 eV. The transitions between bands are smeared by 0.1 eV, and their lifetimes, which would smooth peaks and dips, are left out.", "A reflectance is a flat surface's at normal incidence, and the colour is that of its mirror reflection in daylight. They and ε are means over polarisations. The film is free-standing and has that mean ε, and the sunlight is AM1.5G. The sphere is far smaller than the wavelength, and a value for a range is a mean over photon energy.", "r²SCAN puts the filled d bands of Cu too high, so any transitions from them begin too low, in a true metal by some tenths of an eV.", "The lowest plasmon is taken as the first energy at which ε₁ rises through zero with an ε₂ under 2, or under 5 if that zero is sharp. The strongest peak of energy loss can lie far higher. Over 8 eV ε₁ often grazes zero, so the plasmon can be many eV wide, and another zero could have counted. Its energy hasn't been tested against measurement."], "structure": {"cell": {"a": 3.768, "b": 4.529, "c": 10.402}, "sites": [["Y", "1a", 0, 0, 0], ["Y", "1b", 0, 0.5, 0.2858], ["Y", "1c", 0.5, 0, 0.5042], ["Y", "1d", 0.5, 0.5, 0.7739], ["Cu", "1a", 0, 0, 0.7105], ["Cu", "1b", 0, 0.5, 0.5704], ["Cu", "1c", 0.5, 0, 0.2204], ["Au", "1d", 0.5, 0.5, 0.0636]], "relaxed_in": "r²SCAN", "starting_structure": "a calculated one from the Alexandria database"}, "values": {"unscreened_plasma_energy_of_free_electrons_eV": 3.52, "least_unscreened_plasma_energy_over_polarisations_eV": 2.88, "polarisation_of_plasmon_and_onset": "along a", "lowest_plasmon_eV": 12.33, "interband_onset_eV": null, "reflectance_percent": {"450 nm": 45, "550 nm": 58, "633 nm": 64, "650 nm": 65}, "permittivity_at_633_nm": {"ε1": -9.9, "ε2": 12}, "interband_ε2": {"0.5 eV": 80, "0.75 eV": 51, "1 eV": 36, "1.25 eV": 30, "1.5 eV": 23, "2 eV": 11, "3 eV": 6.0, "5 eV": 4.7}, "plasmonic_quality_−ε1/ε2_at_633_nm": 0.82, "colour_CIELAB": {"L*": 81, "a*": 1, "b*": 13, "C*": 13}, "sunlight_absorbed_by_an_opaque_piece_percent": 38, "daylight_through_a_10_nm_film_percent": 41, "width_of_hyperbolic_range_eV": 0.0, "absorption_of_a_small_sphere_in_water_um2_per_um3": {"400 to 700 nm": 29, "700 to 1350 nm": 5.8}, "mean_interband_ε2_from_800_to_2500_nm": 41}, "ground_state": {"method": "r²SCAN", "program": "dft", "energy_above_hull_meV_per_atom": 11, "magnetic_order": "none"}, "notes_on_the_results": {"notes": ["The free electrons' plasma energy is 3.52 eV (4.0 along a, 3.6 along b and 2.9 along c). The plasmon is given for light polarised along a, where the crystal conducts best. That polarisation's ε₁ first rises through zero at 3.23 eV, but with an ε₂ of 5.3 that is too damped to count as a plasmon. The lowest zero that is sharp, or has little loss, is the plasmon at 12.33 eV.", "Up to 8 eV, the mean ε₂ of the transitions between bands has local peaks of 8.7 at 3.7 eV and 5.8 at 6.4 eV. For light polarised along a, the ε₂ of the transitions between bands is already over 1 at 0.3 eV, the lowest energy that is looked at, so no onset is given. A clear window, in which it stays under 1 just above the plasmon, is looked for only where the plasmon lies under 5 eV.", "At 633 nm, by axis, ε is −11 + 12i along a, −3.6 + 8.2i along b and −15 + 16i along c. Depending on the polarisation, it reflects 68% along a, 51% along b and 72% along c, a contrast of 21 points.", "Between 0.5 and 5 eV, a small sphere of it in water absorbs with its most prominent peak at 2.92 eV, where its cross-section for each volume is 43 μm² per μm³ and ε is −2.6 + 4.8i for the polarisation that absorbs most. By 5 eV that cross-section has risen further, to 93. The sphere's plasmon needs ε₁ near −3.5 and a small ε₂.", "From 2.32 eV to 3.89 eV, ε₁ is negative for one polarisation and positive for another, and that is the widest of several such stretches. But to count as hyperbolic it has to be larger in size than ε₂ in both, and no such range is 0.05 eV wide. Within that stretch it comes nearest at 2.79 eV, where ε is −3.8 + 5.3i along a, 4.1 + 5.7i along b and −4.2 + 6.3i along c."]}, "run_times": {"this_property": ["r²SCAN single point with independent-particle optics (8 atoms, 336 k-points, 168-point k-mesh for the optics, 133 bands, k·p interpolation between the k-points): 99 s on 4 vCPUs (AMD EPYC)."]}}